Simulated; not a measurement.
{"formula": "BaSb2B4O12", "space_group": "C2/c", "property": "Seebeck coefficient against doping and temperature", "of": {"carriers": "holes"}, "method": {"name": "Boltzmann equation at a constant relaxation time, on HSE06's bands with spin–orbit coupling, as our own script fitted them to its levels and r²SCAN's", "program": "The DFT code and BoltzTraP2 26.3.1", "known_error": "In our only tests with gaps over 1 eV in r²SCAN, on three oxides and TiCoSb, whose gaps reach 2.2 eV, it fell short of all 14 measured coefficients, typically by a third."}, "notes": ["BoltzTraP2 interpolated the bands from 98 k-points that symmetry leaves distinct, and misses further points near the edges by about 3 meV.", "Each mass is that of one parabolic band with as many holes and the same conductivity or Seebeck coefficient.", "The values without an axis are for grains of all orientations side by side. In so low a symmetry the axes are the conductivity's principal ones, which are found anew at each doping and temperature.", "While one sign of carrier conducts, the coefficient depends on how the relaxation time changes with energy, and not on its length. The second set of values has scattering in proportion to the density of states, which in doped crystals missed measurements by more, nearly always falling short, and sometimes had the wrong sign.", "Doping only moves the Fermi level in the static crystal's bands, which is crude at 10²¹ per cm³. Phonon drag and polarons are left out, and whether the crystal can be so doped or so heated isn't calculated.", "The remaining notes are on the crystal's structure and ground state.", "The gap in r²SCAN is typically 20 to 30% too narrow, by our tests."], "caution": "Some of these results are doubtful; see the notes after them.", "values": {"net_doping_per_cm3": [1e+18, 1e+19, 1e+20, 1e+21], "seebeck_coefficient_microvolt_per_K": {"300 K": [670, 472, 280, 121], "600 K": [760, 562, 364, 172], "900 K": [798, 600, 402, 205]}, "seebeck_coefficient_with_scattering_by_density_of_states_microvolt_per_K": {"300 K": [588, 390, 198, 50], "600 K": [699, 501, 304, 124], "900 K": [754, 556, 358, 166]}, "seebeck_coefficient_by_axis_microvolt_per_K": {"best conducting": {"300 K": [656, 459, 265, 147], "600 K": [775, 577, 379, 180], "900 K": [798, 599, 400, 199]}, "second": {"300 K": [708, 510, 317, 99], "600 K": [748, 550, 352, 163], "900 K": [794, 596, 398, 204]}, "third": {"300 K": [598, 400, 204, 47], "600 K": [727, 529, 334, 169], "900 K": [826, 628, 432, 254]}}, "conductivity_over_relaxation_time_1e18_per_ohm_m_s": {"300 K": [0.0049, 0.049, 0.47, 3.5], "600 K": [0.0029, 0.029, 0.29, 2.5], "900 K": [0.0021, 0.021, 0.2, 1.8]}, "conductivity_over_relaxation_time_by_axis_1e18_per_ohm_m_s": {"best conducting": {"300 K": [0.007, 0.069, 0.65, 5.5], "600 K": [0.0045, 0.045, 0.45, 4.1], "900 K": [0.0033, 0.033, 0.32, 3.0]}, "second": {"300 K": [0.006, 0.06, 0.59, 4.4], "600 K": [0.0037, 0.037, 0.36, 2.9], "900 K": [0.0025, 0.025, 0.25, 2.2]}, "third": {"300 K": [0.0018, 0.018, 0.16, 0.57], "600 K": [0.00066, 0.0066, 0.063, 0.45], "900 K": [0.00046, 0.0046, 0.045, 0.4]}}, "fermi_level_below_the_valence_band_top_eV": {"300 K": [-0.14, -0.08, -0.02, 0.06], "600 K": [-0.35, -0.23, -0.11, 0.02], "900 K": [-0.58, -0.4, -0.22, -0.03]}, "conductivity_mass_in_electron_masses": {"300 K": [5.7, 5.7, 6.0, 8.1], "600 K": [9.6, 9.6, 9.8, 11], "900 K": [14, 14, 14, 15]}, "seebeck_mass_in_electron_masses": {"300 K": [3.9, 3.9, 4.0, 4.6], "600 K": [3.9, 3.9, 3.9, 3.8], "900 K": [3.5, 3.5, 3.5, 3.3]}, "highest_power_factor_over_relaxation_time_1e10_W_per_m_K2_s": {"300 K": 5.3, "600 K": 7.5, "900 K": 7.8}, "doping_at_that_power_factor_per_cm3": {"300 K": 6e+20, "600 K": 9e+20, "900 K": 1e+21}, "seebeck_coefficient_at_that_power_factor_microvolt_per_K": {"300 K": 153, "600 K": 185, "900 K": 205}, "gap_of_these_bands_eV": 5.48}, "structure": {"cell": {"a": 6.982, "b": 11.857, "c": 11.108, "beta": 102.64}, "sites": [["Ba", "4e", 0, 0.5339, 0.25], ["Sb", "4c", 0.25, 0.25, 0], ["Sb", "4e", 0, 0.1924, 0.25], ["B", "8f", 0.1175, 0.0273, 0.8915], ["B", "8f", 0.1482, 0.1719, 0.6203], ["O", "8f", 0.0279, 0.2617, 0.5872], ["O", "8f", 0.0768, 0.0621, 0.6232], ["O", "8f", 0.1531, 0.3186, 0.3423], ["O", "8f", 0.1627, 0.0768, 0.3543], ["O", "8f", 0.1939, 0.1824, 0.1486], ["O", "8f", 0.2255, 0.4049, 0.0624]], "relaxed_in": "r²SCAN", "starting_structure": "a measured one from the Crystallography Open Database"}, "ground_state": {"method": "r²SCAN", "program": "dft", "energy_above_hull_meV_per_atom": 0, "magnetic_order": "none"}, "notes_on_the_results": {"notes": ["The holes are so heavy that they may hop rather than move in bands, which the calculation assumes.", "The bands are r²SCAN's, corrected by a fit to HSE06's own levels at 36 k-points. Near the edges the fit misses a point that is left out of it by about 7 meV, on average.", "The bands have a gap of 5.48 eV, against a gap of 4.34 eV in r²SCAN with spin–orbit coupling.", "Within 0.3 eV of their top, the valence bands have maxima at the zone-boundary point k = (0, 1, 0) (one valley), at the zone-boundary point k = (0, 1, 0.5) (one valley, 0.07 eV lower) and at a point near k = (0, 0.67, 0) (2 valleys, 0.26 eV lower). Here k is in the reciprocal axes of the conventional cell. Near the valence band's top the fit misses one of HSE06's own levels by 26 meV, so a valley there may be only the fit's, and the holes' masses and coefficients may be well off. Valleys with a barrier of under 15 meV between them count as one.", "The highest power factor is sought among the dopings of 10¹⁷ to 10²¹ per cm³ that give the coefficient the carriers' own sign, and leave the Fermi level within 0.5 eV of the gap. At 900 K it is still rising at one of those limits."]}, "run_times": {"this_property": ["r²SCAN+SOC single point with band energies, 6 runs (38 atoms, 24 k-points): from 29 s (bands at 10 k-points) to 1.7 min (bands at 45 k-points) on 16 vCPUs (Intel Xeon), summing to 6.3 min.", "Gaussian-process model of a hybrid's correction to the bands, 3 runs: 2 s each on 4 vCPUs (AMD EPYC), summing to 6 s.", "HSE06+SOC single point with band energies, 5 runs (38 atoms, 12 k-points, bands at 6 k-points, light settings): 80 s to 4.8 min each on 32 vCPUs, summing to 16 min.", "BoltzTraP2, band interpolation and Boltzmann transport (38 atoms, 22 bands, 98 irreducible k-points): 7 s on 4 vCPUs (AMD EPYC).", "BoltzTraP2, band interpolation and search for valleys (38 atoms, 22 bands, 98 irreducible k-points): 2 s on 4 vCPUs (AMD EPYC).", "Together these used 10 vCPU-hours."]}}